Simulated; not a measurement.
{"formula": "GdMg2Cu9", "space_group": "P6_3/mmc", "property": "magnetic moments under pressure", "method": {"name": "r²SCAN, from cells of slightly less and more volume with the shape and atoms relaxed, at 0 K", "program": "dft", "known_error": "In our tests of r²SCAN on three strongly magnetic metals, the net moment's fall with pressure was within 12% of the measured one in two of them, but three times too small in YFe₂, and in 29 crystals whose d ln m/d ln V was 1 or more, another meta-GGA found no magnetic order in half, and typically differed by a factor of two in the rest."}, "notes": ["The remaining notes are on the crystal's structure and ground state.", "r²SCAN can choose the wrong magnetic order in a metal."], "caution": "The crystal's structure or ground state is in some doubt; see the notes after the results.", "values": {"log_moment_slope_with_log_volume": 0.03, "hydrostatic_bulk_modulus_GPa": 111}, "structure": {"cell": {"a": 4.976, "c": 16.021}, "sites": [["Gd", "2c", "1/3", "2/3", 0.25], ["Mg", "4f", "1/3", "2/3", 0.0319], ["Cu", "2a", 0, 0, 0], ["Cu", "2b", 0, 0, 0.25], ["Cu", "2d", "1/3", "2/3", 0.75], ["Cu", "12k", 0.1678, 0.3356, 0.6232]], "relaxed_in": "r²SCAN", "starting_structure": "a calculated one from the Open Quantum Materials Database"}, "ground_state": {"method": "r²SCAN", "program": "dft", "energy_above_hull_meV_per_atom": 0, "magnetic_order": "antiferromagnetic", "kind_of_order_is_decided_in_this_method": false}, "notes_on_the_results": {"notes": ["With 2% less and more volume (steps of 0.02 in ln V), and the shape and atoms relaxed, in the same magnetic order, the pressure changes by +2.33 and −2.12 GPa, which is a bulk modulus of 111 GPa. Each 1% of volume changes a by 0.35% and c by 0.31%.", "The integral of the spin density's size, which is 0.62 μB per atom, changes by −0.05% when squeezed and by +0.05% when stretched, so d ln m/d ln V is 0.03.", "The remaining notes are on the crystal's structure and ground state.", "The magnetic order is undecided, since the lowest states are too close to rank with confidence."]}, "run_times": {"this_property": ["r²SCAN relaxation in a fixed cell, 7 runs (48 atoms, 120 k-points, spin-polarised): from 3.6 min (2 steps) to 11 min (3 steps) on 16 vCPUs (Intel Xeon), summing to 57 min."]}}